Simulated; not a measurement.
{"formula": "Sb2O3", "space_group": "C2/m", "property": "refractive index and optical absorption", "method": {"name": "r²SCAN+rVV10 by independent particles, moved to HSE06's gap, without excitons, local fields, phonons or spin–orbit coupling", "program": "dft", "known_error": "In our tests on 54 crystals with direct gaps over 1.2 eV, it missed the refractive index measured below the gap by 3% on average, while Abbe numbers were about a quarter too high, and absorption near the edge was often only half the measured."}, "notes": ["Local fields would lower the index and the absorption most for light polarised perpendicular to its layers. In our tests on four layered semiconductors, that index less the one within the layers was 0.2 to 0.6 too high, so a large birefringence may be half the real one, and a small one many times too small or of the wrong sign. If p, d or f levels of Sb form a band edge, spin–orbit coupling mixes them, which can shrink the spread between polarisations.", "The onsets share the error of HSE06's gap. In our tests on 31 oxides and halides of Zn, Cd, Ga, In, Ge, Sn or Sb, HSE06's gap was nearly always narrower than the measured one, by 0.55 eV on average.", "The remaining notes are on the crystal's structure and ground state.", "The gap in r²SCAN+rVV10 is typically 20 to 30% too narrow, by our tests."], "values": {"refractive_index_at_long_wavelengths": 2.23, "electronic_permittivity": 4.97, "refractive_index_at_589_nm": 2.39, "refractive_index_at_589_nm_by_polarisation": {"at 27° from a": 2.1, "along b": 2.36, "at 62° from c": 2.67}, "birefringence_at_long_wavelengths": 0.368, "birefringence_at_589_nm": 0.563, "abbe_number": 8.4, "onset_of_direct_absorption_at_1_per_μm_eV": 2.87, "onset_above_band_gap_eV": 0.3, "onset_of_direct_absorption_at_10_per_μm_eV": 3.2, "direct_absorption_at_589_nm_per_μm": 0, "efficiency_of_an_ideal_solar_cell_0.5_μm_thick_by_direct_absorption_percent": 5.3}, "measured": ["Measured on Sb2O3 (senarmontite): refractive index 2.087 (at 589 nm, natural mineral).", "Measured on Sb2O3 (cubic, Fd-3m): refractive index 2.09 (powder, at 589 nm, average index).", "Measured on Sb2O3 (phase not stated): refractive index 2 (powder, pigment).", "Measured on Sb2O3 (valentinite): refractive index 2.35 (at 589 nm, orthorhombic).", "Measured on Sb2O3 (phase not stated): refractive index 2.1 (powder, pigment, average index).", "Measured on Sb2O3 (valentinite, Pccn): size of the birefringence 0.17 (single crystal)."], "structure": {"cell": {"a": 9.035, "b": 4.144, "c": 5.804, "beta": 124.77}, "sites": [["Sb", "4i", 0.2563, 0, 0.2793], ["O", "2a", 0, 0, 0], ["O", "4i", 0.2533, 0, 0.6218]], "relaxed_in": "r²SCAN+rVV10", "starting_structure": "a calculated one from the Alexandria database"}, "ground_state": {"method": "r²SCAN+rVV10", "program": "dft", "energy_above_hull_meV_per_atom": 65, "magnetic_order": "none"}, "notes_on_the_results": {"notes": ["Every transition is moved up by 0.55 eV, which makes the least direct gap 2.87 eV, as in HSE06. The band gap in HSE06 is 2.57 eV, and without phonons nothing is absorbed between the two.", "The transition across r²SCAN+rVV10's least direct gap, at Γ, is allowed: its Kane energy 2|p|²/m is 4.47 eV, as a mean over polarisations.", "Some polarisation reaches 1 per μm at 2.87 eV, and at 3.52 eV all of them do, a spread of 0.65 eV. The first polarisation lies at 61° from c and the last at 25° from c, 86° apart.", "Up to 10 eV, the mean ε₂, smoothed by 0.1 eV, has peaks of 4.7 at 3.5 eV and 6.6 at 5.9 eV.", "Sunlight (AM1.5G) offers 5.4 mA/cm² above the band gap of 2.57 eV, of which a film 500 nm thick on a mirror, with no reflection at its front, absorbs 2.6 by direct transitions. With only the radiative loss of a perfect absorber with that gap, a film's efficiency would be 5.3%. With so indirect a gap a real film also absorbs with a phonon's help, as silicon does, and could be far more efficient.", "The remaining notes are on the crystal's structure and ground state.", "The crystal lies 65 meV per atom above another structure of this formula, a measured one (COD 9007587) in space group Pccn, whose strongest bonds, judged by their lengths, form a three-dimensional network.", "Another structure of this formula, a measured one (COD 9007609) in space group Fd-3m, made of separate Sb₄O₆ molecules, lies 61 meV per atom below the crystal."]}, "run_times": {"this_property": ["HSE06 single point with band energies (5 atoms, 108 k-points, bands at 4 k-points): 9 s on 16 vCPUs (Intel Xeon).", "r²SCAN+rVV10 single point with independent-particle optics (5 atoms, 180 k-points, 90-point k-mesh for the optics, 43 bands, k·p interpolation between the k-points): 25 s on 4 vCPUs (Intel Xeon).", "r²SCAN+rVV10 single point with independent-particle optics (5 atoms, 180 k-points, 1 k-point for the optics, 9 empty bands): 15 s on 4 vCPUs (Intel Xeon).", "Together these used 5.1 vCPU-minutes."]}}